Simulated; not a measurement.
{"formula": "KVPO4·H2O", "space_group": "Pmn2_1", "property": "magnetic ground state among collinear orders", "method": {"name": "r²SCAN+U (U = 1 eV on V)", "program": "dft", "known_error": "On oxides and halides with a U in our tests, it told rightly whether a magnet has a net moment or is an antiferromagnet in 158 of 184, missed measured ordered moments by 0.3 μB on average, and gave an order to 10 of 11 that really have none. Its competing phases and elements may have used any of our builds. Put on one zero, their energies agreed within 0.13 meV per atom in nine of ten, but about one magnetic run in fifty ended in another state."}, "notes": ["The moments are spins alone, and a site's is that within a sphere whose radius is about 0.4 of its atom's shortest bond.", "In our tests on oxides, the gap in r²SCAN with a U missed measured ones by 0.5 eV on average, and was about as often too wide as too narrow."], "caution": "Some of these results are doubtful; see the notes after them.", "structure": {"cell": {"a": 5.618, "b": 8.301, "c": 4.806}, "sites": [["K", "2a", 0, 0.0439, 0], ["V", "2a", 0, 0.4853, 0.132], ["H", "4b", 0.1379, 0.3011, 0.5583], ["P", "2a", 0, 0.7184, 0.5513], ["O", "2a", 0, 0.2887, 0.4363], ["O", "2a", 0, 0.6856, 0.8637], ["O", "2a", 0, 0.898, 0.4937], ["O", "4b", 0.2194, 0.6342, 0.4079]], "relaxed_in": "r²SCAN+U (U = 1 eV on V)", "starting_structure": "a calculated one from the Open Quantum Materials Database"}, "values": {"magnetic_order": "antiferromagnetic", "kind_of_order_is_decided_in_this_method": true, "net_moment_μB_per_formula_unit": 0.0, "site_moments_μB": {"V": [2.26, -2.26]}, "list_of_orders": [{"order": "the ground state's order (spins opposed in all of the V–V pairs at 3.71 Å, none at 4.82 Å and none at 8.29 Å)", "energy_meV_per_magnetic_atom": -5.0}, {"order": "spins opposed in all of the V–V pairs at 3.71 Å, none at 4.82 Å and all at 8.29 Å", "energy_meV_per_magnetic_atom": -5.0}, {"order": "spins opposed in half of the V–V pairs at 3.71 Å, all at 4.82 Å and none at 8.29 Å", "energy_meV_per_magnetic_atom": -2.9}, {"order": "spins opposed in half of the V–V pairs at 3.71 Å, all at 4.82 Å and all at 8.29 Å", "energy_meV_per_magnetic_atom": -2.9}, {"order": "parallel spins", "energy_meV_per_magnetic_atom": 0}]}, "ground_state": {"method": "r²SCAN+U", "program": "dft", "energy_above_hull_meV_per_atom": 20}, "notes_on_the_results": {"notes": ["By their coarse meshes of k-points, the list's energies can be several meV off.", "Spins are opposed in all of the V–V pairs at 3.70 Å and in none at 4.81 Å. The spins form alternating (100) layers, 2.8 Å apart.", "This is the lowest state found from 11 collinear starts. The list's distances and energies, per V, are from rougher runs with fewer k-points, on the structure relaxed from parallel spins. With the two compared states relaxed and with the full k-points, this state lies 5.5 meV per V below parallel spins. The list leaves out further states, from −2.9 up."]}}